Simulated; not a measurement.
{"formula": "YN", "space_group": "Fm-3m", "property": "relaxed structure and ground state", "method": {"name": "rev-vdW-DF2", "program": "VASP 6.6.1", "in_general": "The crystal is relaxed with density functional theory in VASP, a plane-wave PAW code, using rev-vdW-DF2, a nonlocal van der Waals functional, with spin. DFT starts from a learned potential's guess (PET-MAD or PET-OMat) where that lies near the starting structure, and from the starting structure too where the guess goes far. A few collinear magnetic orders are tried wherever a moment survives, and the relaxation keeps the starting symmetry unless such an order lowers it. All this is at 0 K, for perfectly ordered crystals, without zero-point energy, spin–orbit coupling or a Hubbard U. VASP gives the energies, forces and stresses, and our own optimiser moves the atoms and the cell, with the stress corrected for the finite cutoff."}, "values": {"volume_Å3_per_atom": 14.56, "density_g_per_cm3": 5.87, "formation_energy_eV_per_atom": -1.918, "band_gap_eV": 0.18, "least_direct_gap_eV": 0.56, "magnetic_order": "none"}, "structure": {"cell": {"a": 4.884}, "sites": [["Y", "4a", 0, 0, 0], ["N", "4b", 0.5, 0.5, 0.5]], "relaxed_in": "rev-vdW-DF2", "starting_structure": "a measured one from the Crystallography Open Database", "before_relaxation": {"space_group": "Fm-3m", "cell": {"a": 4.894}, "sites": [["Y", "4a", 0, 0, 0], ["N", "4b", 0.5, 0.5, 0.5]]}}, "measured": ["Measured at an unlisted temperature: a = 4.894 Å (High Temperatures-High Pressures 22, 453, 1990; COD 1538753). The relaxed volume is 0.6% smaller."], "notes_on_the_results": {"notes": ["Relaxed YN: space group Fm-3m, 2 atoms in the primitive cell, 14.56 Å³ per atom, 5.87 g/cm³", "Neighbours: Y has 6 N at 2.44 Å and 12 Y at 3.45 Å [YN₆ octahedron]. N has 6 Y at 2.44 Å.", "Formation energy: −1.918 eV per atom, from hcp Y (space group P6_3/mmc) and N₂ molecules.", "Magnetism: no moments survive from a start with parallel spins.", "Band gap (rev-vdW-DF2): 0.18 eV, indirect, from Γ to X. The least direct gap is 0.56 eV, at X."]}, "run_times": {"this_calculation": ["VASP, rev-vdW-DF2 single point, 3 runs (2 atoms): from 15 s (6×6×6 k-mesh, spin-polarised, light settings) to 23 s (12×12×12 k-mesh) on 16 vCPUs (AMD EPYC), summing to 53 s.", "The learned potential PET-OMat, finite-difference Hessian to precondition DFT's relaxation (2 atoms): 10 s on 4 vCPUs (AMD EPYC).", "VASP, rev-vdW-DF2 relaxation (2 atoms, 7×7×7 k-mesh, 3 steps): 18 s on 16 vCPUs (AMD EPYC).", "VASP, rev-vdW-DF2 single point with band energies (2 atoms, 9×9×9 k-mesh, bands at 151 k-points): 18 s on 16 vCPUs (AMD EPYC).", "Together these used 24 vCPU-minutes."]}}